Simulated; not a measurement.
{"formula": "Na2MgCl4", "space_group": "Pbam", "property": "lattice thermal conductivity", "of": {"temperature_K": 600}, "method": {"name": "the phonons' Boltzmann equation with three-phonon, four-phonon and isotope scattering, and wave-like tunnelling between branches, on forces from r²SCAN", "program": "The DFT code, phono3py 4.13 and FourPhonon 1.3, with our own scripts for the force constants", "known_error": "In our tests near 300 K, some in PBEsol, crystals that were too anharmonic for this method or had imaginary modes came out at 0.3 to 4 times the measured value."}, "notes": ["The crystal is taken as perfectly ordered, and any mixing of its elements on one kind of site, as in a solid solution, would usually lower the conductivity, and greatly if their masses differ widely.", "An element's sites are numbered in the order in which the structure lists them.", "Wavevectors q are in the reciprocal axes of the conventional cell.", "The remaining notes are on the crystal's structure and ground state.", "The gap of a halide in r²SCAN is typically 25 to 35% too narrow, by our tests."], "caution": "Some of these results are doubtful; see the notes after them.", "values": {"conductivity_W_per_m_K": null}, "structure": {"cell": {"a": 6.88, "b": 11.881, "c": 3.799}, "sites": [["Na", "4g", 0.0838, 0.3193, 0], ["Mg", "2b", 0, 0, 0.5], ["Cl", "4g", 0.2373, 0.0443, 0], ["Cl", "4h", 0.1218, 0.8046, 0.5]], "relaxed_in": "r²SCAN", "starting_structure": "a calculated one from the Materials Project"}, "ground_state": {"method": "r²SCAN", "program": "dft", "energy_above_hull_meV_per_atom": 8, "magnetic_order": "none"}, "notes_on_the_results": {"notes": ["The conductivity isn't settled, since in displacements as large as thermal motion's at 600 K the cubic forces are 35.5% of the harmonic ones, and we trust force constants of the lattice at rest only up to 30%. The fitted force constants give no imaginary phonon.", "Its phonons' widths are on average 15.5% of their frequencies, counting none as over 100%, where we trust this perturbation theory only up to 8%. Without four-phonon scattering, whose calculated rates are unsure once they are so high, the mean width would be 9.1%. The solution itself came to 0.80 W/(m K), as a mean over directions. That and the figures below may be far off, and count as no values. In our tests, crystals that were too anharmonic mostly came out at 0.4 to 0.9 times their measured conductivities, but CuI at 4 times. The force constants were fitted to the forces in 100 randomly displaced supercells, with Born charges found by perturbation theory with r²SCAN.", "By direction, the solution came to 0.64 W/(m K) along a, 0.65 along b and 1.12 along c.", "The heat capacity is 1.84 MJ/(m³ K). In displacements as large as classical thermal motion's, the cubic forces are 36% of the harmonic ones. The strongest bonds set that figure, which says little of a loosely held atom. Over all the modes, most of which carry little heat, the phonons' widths are on average 15.5% of their frequencies, and would be 9.1% without four-phonon scattering. Four-phonon collisions make 29% of the scattering of those that carry the heat.", "Half of the heat is carried by phonons below 58 cm⁻¹, and nine tenths below 198, in a spectrum that reaches 357. Half is carried by free paths of over 1.8 nm, in modes that hold 1.9% of the heat capacity. Half is carried by phonons that are faster than 2.4 km/s, and half by those that live longer than 0.71 ps. These medians follow whichever modes still carry the heat, so more scattering can raise them.", "By frequency, in steps of 25 cm⁻¹ from zero, the shares of the heat are 16, 28, 16, 9, 8, 5, 5, 3, 2 and 3%, with 5% above 250. By branch, counted from the lowest at each wavevector, the first 6 carry 16, 19, 18, 5, 5 and 3%, and the other 36 together 35%.", "These are the 8 modes with the largest shares of the heat on this mesh of 525 wavevectors, each with its number of equivalent wavevectors, its frequency, speed and lifetime, and their joint share: branch 3 at q = (0, 0, 1/15), ×2, 29 cm⁻¹, 4.9 km/s, 5.7 ps, 3.0%; branch 2 at q = (0, 1/5, 0), ×2, 16 cm⁻¹, 2.9 km/s, 14 ps, 2.4%; branch 3 at q = (0, 1/5, 0), ×2, 24 cm⁻¹, 4.1 km/s, 6.8 ps, 2.4%; branch 2 at q = (0, 0, 1/15), ×2, 17 cm⁻¹, 2.9 km/s, 13 ps, 2.4%; branch 3 at q = (0, 1/5, 1/15), ×4, 39 cm⁻¹, 4.7 km/s, 2.5 ps, 2.1%; branch 1 at q = (0, 1/5, 1/15), ×4, 19 cm⁻¹, 2.3 km/s, 8.5 ps, 1.8%; branch 2 at q = (1/7, 1/5, 1/15), ×8, 31 cm⁻¹, 2.8 km/s, 2.8 ps, 1.6%; branch 2 at q = (1/7, 0, 1/15), ×4, 27 cm⁻¹, 2.9 km/s, 3.9 ps, 1.4%. The modes nearest Γ also stand for the longer waves that the mesh misses, so their shares, and those of the lowest frequencies, depend on the mesh. The four-phonon rates are sampled at random, so the lifetime and share of a mode that is scattered mostly that way can be far off.", "It would be 25% higher without four-phonon scattering, the same with one isotope of each element, and the same by relaxation times, which treat every collision as resisting the flow. Tunnelling between modes gives 49% of it, or 0.40 W/(m K), which is left out of the shares of the heat above. Our own correction for the longest sound waves, which phono3py's mesh samples poorly, gives 5% of the conductivity. In grains of 100 nm, whose walls scatter every phonon, it is 0.77 W/(m K), or 96% as much. That includes 0.40 W/(m K) of tunnelling, which was calculated again with the walls' scattering added to the modes' widths. Of the heat in those grains, tunnelling aside, half is carried below 63 cm⁻¹ and nine tenths below 206, and the lowest three branches carry 50%. With tunnelling, the conductivity within such a grain is 0.63 W/(m K) along a, 0.62 along b and 1.08 along c. Tunnelling isn't calculated again for the mean values without four-phonon scattering and with one isotope of each element, but is held at 0.40 W/(m K).", "By the fitted force constants, the lowest optical mode at Γ is 58 cm⁻¹, with 74% of its kinetic energy on Cl (56% on Cl2 and 18% on Cl1) and 26% on Na; and the lowest mode of the waves that double the cell, at q = (0, 1/2, 0), is 35 cm⁻¹, moving the atoms mostly along a, with 67% of its kinetic energy on Cl (35% on Cl2 and 32% on Cl1), 23% on Na and 11% on Mg. Under 40 cm⁻¹ the fit can be off by tens of cm⁻¹, and can hide a weak instability. A mode can be low because its atoms are heavy, so these shares needn't show which atom is held most loosely.", "At 600 K its phonons are strongly damped. Heat then also shifts their frequencies, which is left out, and can change the value by a third or more.", "A separate calculation of its harmonic spectrum, by frozen waves, found no imaginary mode at its own wavevectors.", "The remaining notes are on the crystal's structure and ground state.", "Learned potentials relaxed some other structures of this formula and put them higher, and DFT didn't calculate them, so one may still be lower."]}, "run_times": {"this_property": ["Drawing of randomly displaced supercells: 2 s on 4 vCPUs (Intel Xeon).", "r²SCAN single point, 68 runs: from 10 s (56 atoms, 2 k-points) to 23 s (70 atoms, 2 k-points) on 4 vCPUs (AMD EPYC), summing to 18 min.", "r²SCAN single point, 36 runs: from 4 s (56 atoms, 4 k-points) to 31 s (70 atoms, 4 k-points) on 16 vCPUs, summing to 5.2 min.", "r²SCAN DFPT permittivity and Born charges with their ground state (14 atoms, 30 k-points, further k-points of its own for the field's response): 11 s on 16 vCPUs (AMD EPYC).", "phono3py and FourPhonon, phonon Boltzmann transport with three-phonon scattering and randomly sampled four-phonon processes, after a fit of force constants to given forces (14 atoms, 525 three-phonon q-points): 3.7 min on 16 vCPUs (AMD EPYC).", "Together these used 3.6 vCPU-hours."]}}